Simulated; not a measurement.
{"property": "formation energy and charge levels of a defect in a 2D semiconductor or insulator", "host": "monolayer MoS₂ (2H)", "formula": "MoS2", "defect": "an adatom of Re", "symbol": "Re_ad", "series": ["Adatoms on monolayer MoS₂, with what is put in changing", "Monolayers with Re as an adatom, with the host changing"], "method": "Plane-wave PAW DFT in our DFT code, on a free-standing monolayer that repeats only in its plane, with no symmetry and no vibrations. r²SCAN+rVV10 made 145 rough relaxations in a cell of 48 sites at one k-point, from different sites, remade bonds, random moves and net spins, and from the lowest neutral shapes among 120 relaxations in the learned potential PET-MAD and in another. r²SCAN+rVV10 relaxed the lowest few at each charge in the main cell of 108 sites at Γ, and HSE06, which has no dispersion here, relaxed the lowest few of those, and each charge's shape at the next. r²SCAN+rVV10 also tried HSE06's lowest. rev-vdW-DF2 relaxed only r²SCAN+rVV10's lowest, or failing that HSE06's. Each of these three functionals has its own lattice, which is held. Forces were brought under 0.025 eV/Å. The charges from −2 to +2 were tried. The screened hybrid is a single point on HSE06's structure. It is r²SCAN with a share of exact exchange that follows the sheet's calculated screening, from 6% at short range to 100% at long range. Spin–orbit coupling is only in the values that name it, which are single points with any moment along the normal. Each listed charge's lowest state in the main cell was tested by our DFT code's search for lower electronic states. A charged cell is corrected to a lone defect by our own form of the dielectric-slab correction (after Komsa and others, Phys. Rev. X 4, 031044), with r²SCAN+rVV10's static polarisabilities and the far atoms' potentials.", "lab_check_and_known_error": "This kind missed its lab check for levels, sites and ionisation energies, and passed it for the type of doping. The levels were measured by tunnelling in Mo and W dichalcogenides on substrates, while these sheets are free, and are themselves uncertain by 0.1 to 0.35 eV. With spin–orbit shifts added, HSE06's one-electron levels missed 21 measured depths by 0.30 eV on average (14% of the gap, against a mark of 10%), mostly by being shallower, and ordered 87% of clearly different pairs rightly. Its charge transition levels missed 12 by 0.29 eV (15%), the screened hybrid's by 0.27 (14%), and both ordered only 55% rightly. HSE06 had the measured type of doping in 24 of 26 cases, and the site, shape or spin in 10 of 14, some of them measured on thicker crystals, and two hosts' ionisation energies missed by 3% on average. Before doubtful measurements were set aside those were 25 of 29, 10 of 15 and, for three hosts, 6%. No formation energy was checked against a measurement. In r²SCAN+rVV10, and mostly in Mo and W dichalcogenides, a cell about twice as large moved formation energies and levels by 0.02 eV on average (under 1% of the mean energy or gap), though a shallow carrier's can move by 0.2. In that functional VASP repeated 49 formation energies to 0.02 eV on average (0.7% of their mean size), and 99 levels to under 0.01 eV (0.3% of the gap). In 59 cases from across this kind, a search with three times the starts found an HSE06 state that was over 0.1 eV lower (4% of a typical gap) at 10 of 195 charges, by up to 0.85 eV, though at none in a Mo or W dichalcogenide.", "definitions": "A defect counts as named while its guests stay near their sites and no other atom leaves its own by most of a bond. Other defects of the same atoms, such as swaps, weren't searched in full. Charge transition levels are thermodynamic, between the lowest shapes and spins found at each charge, and include the weakly screened energy of charging a sheet in vacuum. Of the band gaps, only the screened hybrid's and G₀W₀'s have that energy too, so a level just beyond another method's edge (a negative depth) can be inside a free sheet's gap. The screened hybrid's depths can be a few tenths of an eV too large, as its gap is mostly wider than G₀W₀'s and lacks spin–orbit coupling. A substrate or a dielectric would narrow the gap, and make donors and acceptors shallower. A carrier spreads over the cell if its mean weight on the outer half of the atoms is over 60% of that on all. A charge that is only such a carrier isn't counted, and a method that doesn't hold a charge has no value for its levels. A defect that is positive at mid-gap acts as a donor, and one that is negative as an acceptor, while a neutral one may still be a deep trap. There two charges are given where a level lies within 0.1 eV, and a neutral defect's spread carrier counts as given up. The screening length is 2π times the in-plane polarisability. One-electron levels are Kohn–Sham eigenvalues above that method's valence band, aligned by the far atoms with no charge correction. They're among the ten bands on either side of the last filled one, less those that spread over the cell. Without spin or spin–orbit coupling each holds two electrons. HSE06's solid reservoirs have r²SCAN+rVV10's cells, which are scaled to its own minimum unless they hold layers, chains or molecules. In a limit that is rich in one of the host's elements, the monolayer sets the other's, and no further compound is considered. A method in which the monolayer is unstable against its elements has no such limits. Heights count from the bent sheet, and nearest atoms are in Å from the defect's middle, with z along the normal. Moments are Hirshfeld's. A small v is a vacancy.", "notes": ["HSE06 suits metals poorly, so its formation energies that rest on metallic Re are less sure, though the levels don't rest on that. In HSE06, r²SCAN+rVV10 and rev-vdW-DF2 that metal has a cohesion of about 6.8, 8.0 and 8.1 eV an atom.", "In HSE06 and r²SCAN+rVV10 neutral Re_ad is metastable, since the same atoms are lower as another defect, which is described at the end. No barrier between them was calculated, and no other neutral value is of that form.", "Re_ad(+2) is counted, in r²SCAN+rVV10 and the runs that start from it, with a net spin of 1 μB and another shape. There: One Re lies 0.09 Å beyond the sheet's outer plane of atoms, in a hollow, with 4 S at 2.26 (×2), 2.46 and 2.50 Å and 3 Mo at 2.31 and 2.90 (×2) Å. Of the host's atoms, these have drawn apart: Mo–S from 2.40 to 3.49 Å (×2).", "Re_ad(+1) is counted, in r²SCAN+rVV10 and the runs that start from it, with a net spin of 0 μB and another shape. There: One Re lies 0.01 Å beyond the sheet's outer plane of atoms, in a hollow, with 4 S at 2.27 (×2) and 2.46 (×2) Å and 3 Mo at 2.29 and 2.86 (×2) Å. Of the host's atoms, these have drawn apart: Mo–S from 2.40 to 3.50 Å (×2). The sheet bends by 0.2 Å across the cell.", "In r²SCAN+rVV10 the level to the charge -2 lies well inside the conduction band, and isn't listed."], "host_values": {"lattice_constants_Å": {"HSE06": [3.15], "r²SCAN+rVV10": [3.172], "rev-vdW-DF2": [3.17]}, "bonds_in_HSE06_Å": {"Mo–S": [2.39]}, "band_gap_eV": {"HSE06": 2.22, "screened hybrid": 2.75, "r²SCAN+rVV10": 1.77, "rev-vdW-DF2": 1.73, "r²SCAN+rVV10 with spin–orbit coupling": 1.73, "G₀W₀ from r²SCAN, on HSE06's structure": 2.49}, "valence_band_from_the_vacuum_eV": {"HSE06": -6.38, "screened hybrid": -6.66, "r²SCAN+rVV10": -6.16, "rev-vdW-DF2": -6.16, "r²SCAN+rVV10 with spin–orbit coupling": -6.12}, "static_screening_length_in_r²SCAN+rVV10_Å": 42.2, "formation_energy_eV_per_formula_unit": {"HSE06": -2.92, "r²SCAN+rVV10": -2.78, "rev-vdW-DF2": -2.68}}, "formation_energy_when_neutral_eV": {"caution": "Some of these results are doubtful; see the notes after them.", "from hcp Re": {"HSE06": 5.86, "r²SCAN+rVV10": 5.85, "rev-vdW-DF2": 5.72}, "notes_on_the_results": {"caution": ["At the charge 0 the same atoms were 1.3 eV lower as another defect, in HSE06, which isn't counted."]}}, "energy_released_as_the_free_neutral_atom_joins_the_sheet_eV": {"HSE06": 0.98, "r²SCAN+rVV10": 2.11, "rev-vdW-DF2": 2.36}, "charge_with_the_Fermi_level_at_mid_gap": {"HSE06": "0", "screened hybrid": "0", "r²SCAN+rVV10": "0", "rev-vdW-DF2": "0"}, "charges_stable_within_the_gap": {"HSE06": [1, 0, -1], "screened hybrid": [1, 0, -1]}, "charge_transition_levels": [{"transition": "(+2/+1)", "caution": "Some of these results are doubtful; see the notes after them.", "from_the_vacuum_eV": {"HSE06": -6.82, "screened hybrid": -6.89, "r²SCAN+rVV10": -6.92, "rev-vdW-DF2": -6.94, "r²SCAN+rVV10 with spin–orbit coupling": -6.92}, "above_the_valence_band_eV": {"HSE06": -0.45, "screened hybrid": -0.23, "r²SCAN+rVV10": -0.76, "rev-vdW-DF2": -0.78, "r²SCAN+rVV10 with spin–orbit coupling": -0.8}, "below_the_conduction_band_eV": {"HSE06": 2.67, "screened hybrid": 2.98, "r²SCAN+rVV10": 2.53, "rev-vdW-DF2": 2.51, "r²SCAN+rVV10 with spin–orbit coupling": 2.53}, "notes_on_the_results": {"caution": ["At the charge +2, r²SCAN+rVV10 has another shape or spin than HSE06, and rev-vdW-DF2 starts from that. At the charge +1, r²SCAN+rVV10 has another shape or spin than HSE06, and rev-vdW-DF2 starts from that. At the charge +1 the same atoms were 1.5 eV lower as another defect, in r²SCAN+rVV10's rough search, which isn't counted."]}}, {"transition": "(+1/0)", "caution": "Some of these results are doubtful; see the notes after them.", "from_the_vacuum_eV": {"HSE06": -5.54, "screened hybrid": -5.64, "r²SCAN+rVV10": -5.61, "rev-vdW-DF2": -5.61, "r²SCAN+rVV10 with spin–orbit coupling": -5.6}, "above_the_valence_band_eV": {"HSE06": 0.84, "screened hybrid": 1.02, "r²SCAN+rVV10": 0.55, "rev-vdW-DF2": 0.55, "r²SCAN+rVV10 with spin–orbit coupling": 0.52}, "below_the_conduction_band_eV": {"HSE06": 1.38, "screened hybrid": 1.73, "r²SCAN+rVV10": 1.21, "rev-vdW-DF2": 1.17, "r²SCAN+rVV10 with spin–orbit coupling": 1.21}, "notes_on_the_results": {"caution": ["At the charge +1, r²SCAN+rVV10 has another shape or spin than HSE06, and rev-vdW-DF2 starts from that. At the charge +1 the same atoms were 1.5 eV lower as another defect, in r²SCAN+rVV10's rough search, which isn't counted. At the charge 0 the same atoms were 1.3 eV lower as another defect, in HSE06, which isn't counted."]}}, {"transition": "(0/-1)", "caution": "Some of these results are doubtful; see the notes after them.", "from_the_vacuum_eV": {"HSE06": -4.58, "screened hybrid": -4.55, "r²SCAN+rVV10": -4.63, "rev-vdW-DF2": -4.73, "r²SCAN+rVV10 with spin–orbit coupling": -4.62}, "above_the_valence_band_eV": {"HSE06": 1.8, "screened hybrid": 2.11, "r²SCAN+rVV10": 1.53, "rev-vdW-DF2": 1.43, "r²SCAN+rVV10 with spin–orbit coupling": 1.5}, "below_the_conduction_band_eV": {"HSE06": 0.42, "screened hybrid": 0.65, "r²SCAN+rVV10": 0.24, "rev-vdW-DF2": 0.3, "r²SCAN+rVV10 with spin–orbit coupling": 0.23}, "notes_on_the_results": {"caution": ["At the charge 0 the same atoms were 1.3 eV lower as another defect, in HSE06, which isn't counted. At the charge -1 the same atoms were 1.4 eV lower as another defect, in r²SCAN+rVV10's rough search, which isn't counted."]}}], "agreement_of_the_methods": "HSE06, r²SCAN+rVV10 and rev-vdW-DF2 agree on the sign of the formation energy from the elements, and span 0.14 eV, or 2% of the largest. HSE06, screened hybrid, r²SCAN+rVV10 and rev-vdW-DF2 agree on its charge at mid-gap. From the vacuum, the 4 functionals' (+2/+1) levels span 0.12 eV, or 5% of HSE06's gap. From the vacuum, the 4 functionals' (+1/0) levels span 0.10 eV, or 5% of HSE06's gap. From the vacuum, the 4 functionals' (0/-1) levels span 0.18 eV, or 8% of HSE06's gap.", "states": [{"charge": 2, "method": "HSE06", "net_spin_μB": 5, "structure": "One Re lies 1.43 Å beyond the sheet's outer plane of atoms, in line with a site of Mo along the normal, with 3 S at 2.38 Å and 1 Mo at 2.94 Å.", "largest_moments_μB": ["Re 3.85", "S 0.14", "S 0.14", "S 0.14", "Mo 0.13", "Mo 0.07", "Mo 0.07"], "Bader_charges_e": ["Re +1.02"], "one_electron_levels_in_the_gap_eV": {"HSE06": ["1.08: up, empty, 50% on Re, 25% on S, 24% on Mo", "1.31 (×2): down, empty, 55% on Re, 24% on S, 21% on Mo", "1.51: down, empty, 37% on Mo, 36% on S, 26% on Re", "1.65 (×2): down, empty, 40% on Mo, 32% on Re, 29% on S"], "r²SCAN+rVV10 with spin–orbit coupling": ["0.33: empty", "0.60: empty", "0.72: empty", "0.94: empty", "1.00: empty", "1.42 (×2): empty", "1.50: empty", "1.57: empty", "1.62 (×2): empty"]}, "charge_correction_eV": 3.39, "nearest_atoms": ["Re 0.00 0.00 3.05", "S -1.67 -0.96 1.66", "S 0.00 1.92 1.66", "S 1.67 -0.96 1.66", "Mo 0.00 0.00 0.11"], "next_states_found": [{"higher_by_eV": {"HSE06": 0.21}, "net_spin_μB": 1, "structure": "One Re lies 0.11 Å beyond the sheet's outer plane of atoms, in a hollow, with 4 S at 2.25 (×2), 2.46 and 2.49 Å and 3 Mo at 2.29 and 2.90 (×2) Å. Of the host's atoms, these have drawn apart: Mo–S from 2.39 to 3.46 Å (×2). The sheet bends by 0.1 Å across the cell."}]}, {"charge": 1, "method": "HSE06", "net_spin_μB": 6, "structure": "One Re lies 1.91 Å beyond the sheet's outer plane of atoms, in line with a site of Mo along the normal, with 3 S at 2.65 Å and 1 Mo at 3.44 Å.", "largest_moments_μB": ["Re 5.16", "S 0.11", "S 0.11", "S 0.11", "Mo 0.06"], "Bader_charges_e": ["Re +0.71"], "one_electron_levels_in_the_gap_eV": {"HSE06": ["0.27: up, filled, 46% on Re, 29% on S, 25% on Mo", "2.11: down, empty, 56% on Mo, 30% on S, 14% on Re"], "r²SCAN+rVV10 with spin–orbit coupling": ["0.03 (×2): filled", "0.16 (×2): filled", "0.91 (×2): empty", "1.24 (×2): empty", "1.57 (×2): empty"]}, "charge_correction_eV": 0.86, "nearest_atoms": ["Re 0.00 0.00 3.48", "S 0.00 1.85 1.58", "S 1.61 -0.93 1.59", "S -1.61 -0.93 1.59", "Mo 0.00 0.00 0.05"], "next_states_found": [{"higher_by_eV": {"HSE06": 0.07}, "net_spin_μB": 0, "structure": "One Re lies 0.02 Å beyond the sheet's outer plane of atoms, in a hollow, with 4 S at 2.26 (×2), 2.45 and 2.47 Å and 3 Mo at 2.28 and 2.85 (×2) Å. Of the host's atoms, these have drawn apart: Mo–S from 2.39 to 3.48 Å (×2). The sheet bends by 0.2 Å across the cell."}, {"higher_by_eV": {"HSE06": 0.19}, "net_spin_μB": 4, "structure": "One Re lies 1.32 Å beyond the sheet's outer plane of atoms, in line with a site of Mo along the normal, with 3 S at 2.26 and 2.30 (×2) Å and 1 Mo at 2.86 Å."}]}, {"charge": 0, "method": "HSE06", "net_spin_μB": 1, "structure": "One Re lies 1.53 Å from the sheet's middle plane, in a hollow, with 4 S at 2.26 (×2), 2.47 and 2.50 Å and 3 Mo at 2.26 and 2.86 (×2) Å. Of the host's atoms, these have drawn apart: Mo–S from 2.39 to 3.50 Å (×2). The sheet bends by 0.2 Å across the cell.", "largest_moments_μB": ["Re 0.33", "Mo 0.28", "Mo 0.28", "Mo 0.13"], "Bader_charges_e": ["Re +0.60"], "one_electron_levels_in_the_gap_eV": {"HSE06": ["0.12: up, filled, 59% on Mo, 36% on S, 5% on Re", "0.33: up, filled, 43% on Mo, 36% on S, 21% on Re", "0.84: up, filled, 49% on Mo, 29% on S, 23% on Re", "1.89: up, empty, 52% on Mo, 32% on S, 17% on Re", "2.19: up, empty, 70% on Mo, 28% on S", "0.16: down, filled, 56% on Mo, 38% on S, 6% on Re", "0.44: down, filled, 38% on Mo, 36% on S, 26% on Re", "1.83: down, empty, 52% on Mo, 31% on S, 17% on Re", "2.04: down, empty, 51% on Mo, 30% on S, 19% on Re"], "r²SCAN+rVV10 with spin–orbit coupling": ["0.12: filled", "0.16: filled", "0.34: filled", "0.42: filled", "0.84: filled", "1.28: empty", "1.40: empty", "1.51: empty", "1.69: empty"]}, "nearest_atoms": ["Re 0.00 0.00 1.53", "Mo 0.00 0.98 -0.49", "S 2.21 -0.15 1.96", "S -2.21 -0.15 1.96", "S 0.00 2.46 1.39", "S 0.00 -2.49 1.76", "Mo 1.80 -1.79 0.22", "Mo -1.80 -1.79 0.22", "S 1.75 -0.09 -1.56", "S -1.76 -0.09 -1.56"], "next_states_found": [{"higher_by_eV": {"HSE06": 0.25}, "net_spin_μB": 3, "structure": "One Re lies 1.09 Å beyond the sheet's outer plane of atoms, in line with a site of Mo along the normal, with 3 S at 2.22 (×2) and 2.26 Å and 1 Mo at 2.64 Å."}, {"higher_by_eV": {"HSE06": 0.48}, "net_spin_μB": 1, "structure": "One Re lies 1.12 Å beyond the sheet's outer plane of atoms, in line with a site of Mo along the normal, with 3 S at 2.21 (×2) and 2.24 Å and 1 Mo at 2.64 Å."}]}, {"charge": -1, "method": "HSE06", "net_spin_μB": 0, "structure": "One Re lies 1.35 Å from the sheet's middle plane, in a hollow, with 5 Mo at 2.19, 2.77 (×2) and 3.64 (×2) Å and 4 S at 2.26 (×2), 2.61 and 2.66 Å. Of the host's atoms, these have drawn apart: Mo–S from 2.39 to 3.52 Å (×2). The sheet bends by 0.2 Å across the cell.", "Bader_charges_e": ["Re +0.58"], "one_electron_levels_in_the_gap_eV": {"HSE06": ["0.14: filled, 69% on Mo, 28% on S", "0.33: filled, 47% on S, 38% on Mo, 15% on Re", "0.42: filled, 44% on Mo, 37% on S, 19% on Re", "0.92: filled, 51% on Mo, 33% on S, 16% on Re", "2.09: empty, 48% on Mo, 30% on S, 23% on Re"], "r²SCAN+rVV10 with spin–orbit coupling": ["0.11 (×2): filled", "0.35 (×2): filled", "0.42 (×2): filled", "0.88 (×2): filled", "1.60 (×2): empty"]}, "charge_correction_eV": 0.75, "nearest_atoms": ["Re 0.00 0.00 1.37", "Mo 0.00 1.19 -0.47", "S 2.18 -0.11 1.98", "S -2.18 -0.11 1.98", "S 0.00 -2.58 1.77", "S 0.00 2.66 1.38", "Mo 1.79 -1.80 0.27", "Mo -1.79 -1.80 0.27", "S 1.71 -0.07 -1.49", "S -1.71 -0.07 -1.49", "Mo 3.25 0.96 0.04", "Mo -3.25 0.96 0.04", "S 0.00 -2.56 -1.24"], "next_states_found": [{"higher_by_eV": {"HSE06": 0.27}, "net_spin_μB": 2, "structure": "One S lies 0.95 Å outwards and 0.55 Å sideways from a site of S, with 1 Re at 2.21 Å and 1 Mo at 2.67 Å. From it, that site's other neighbours are 2 Mo at 3.37 and 3.47 Å. One S lies 0.93 Å outwards and 0.55 Å sideways from a site of S, with 1 Re at 2.21 Å and 1 Mo at 2.65 Å. From it, that site's other neighbours are 2 Mo at 3.34 and 3.45 Å. One Re lies 0.37 Å beyond the sheet's outer plane of atoms, in a hollow, with 4 S at 2.21 (×2), 2.28 and 2.89 Å and 3 Mo at 2.37 and 2.98 (×2) Å. Those two sites are 3.15 Å apart, in one plane of atoms."}, {"higher_by_eV": {"HSE06": 0.34}, "net_spin_μB": 0, "structure": "One S lies 0.96 Å outwards and 0.55 Å sideways from a site of S, with 1 Re at 2.21 Å and 1 Mo at 2.68 Å. From it, that site's other neighbours are 2 Mo at 3.36 and 3.50 Å. One S lies 0.97 Å outwards and 0.55 Å sideways from a site of S, with 1 Re at 2.21 Å and 1 Mo at 2.68 Å. From it, that site's other neighbours are 2 Mo at 3.37 and 3.51 Å. One Re lies 0.36 Å beyond the sheet's outer plane of atoms, in a hollow, with 4 S at 2.21 (×2), 2.27 and 2.82 Å and 3 Mo at 2.36 and 2.99 (×2) Å. Those two sites are 3.15 Å apart, in one plane of atoms. Its moments are opposed (a broken-symmetry state), so this isn't a true gap between multiplets."}]}], "lowest_neutral_shapes_of_the_search": [{"method": "r²SCAN+rVV10, roughly, in the small cell", "above_the_lowest_eV": 0.0, "net_spin_μB": 1, "structure": "One Re lies 1.51 Å from the sheet's middle plane, in a hollow, with 4 S at 2.25 (×2), 2.47 and 2.52 Å and 3 Mo at 2.27, 2.84 and 2.86 Å. Of the host's atoms, these have drawn apart: Mo–S from 2.40 to 3.52 Å and Mo–S from 2.40 to 3.54 Å."}, {"method": "r²SCAN+rVV10, roughly, in the small cell", "above_the_lowest_eV": 0.28, "net_spin_μB": 3, "structure": "One Re lies 1.06 Å beyond the sheet's outer plane of atoms, in line with a site of Mo along the normal, with 3 S at 2.21 (×2) and 2.25 Å and 1 Mo at 2.65 Å."}, {"method": "r²SCAN+rVV10, roughly, in the small cell", "above_the_lowest_eV": 0.33, "net_spin_μB": 3, "structure": "One Re lies 1.24 Å beyond the sheet's outer plane of atoms, in line with a site of Mo along the normal, with 3 S at 2.21 Å and 1 Mo at 2.85 Å."}, {"method": "r²SCAN+rVV10, roughly, in the small cell", "above_the_lowest_eV": 0.59, "net_spin_μB": 3, "structure": "One Re lies 0.93 Å beyond the sheet's outer plane of atoms, in a hollow, with 3 S at 2.19 Å and 3 Mo at 3.07 Å."}], "the_same_neutral_atoms_as_another_defect": {"lower_by_eV": {"HSE06": 1.27, "r²SCAN+rVV10": 1.29}, "method": "HSE06", "net_spin_μB": 1, "structure": "One S lies 2.07 Å outwards and 0.25 Å sideways from a site of S, with 1 Re at 2.10 Å. From it, that site's other neighbours are 3 Mo at 3.83 and 4.26 (×2) Å. One Re lies 0.25 Å outwards and 0.78 Å sideways from a site of S, with 3 S at 2.10 and 2.42 (×2) Å and 4 Mo at 2.55 (×2), 3.01 and 3.31 Å."}, "run_times": ["r²SCAN+rVV10 single point in our DFT code (48 atoms): 16 s on 4 vCPUs (AMD EPYC).", "r²SCAN+rVV10 rough relaxations of the search, up to eight in turn, in our DFT code, 27 runs (49 atoms): 27 to 3,630 s each on 4 vCPUs (AMD EPYC 9755).", "relaxations with a learned potential, and not DFT (49 atoms): 5 s on one shared H100.", "relaxations with the learned potential PET-MAD, and not DFT (49 atoms): 136 s on 16 vCPUs (AMD EPYC).", "r²SCAN+rVV10 single point in our DFT code, 6 runs (108 to 109 atoms): 25 to 129 s each on 16 vCPUs (AMD EPYC, AMD EPYC 9755, Intel Xeon 6975P-C).", "r²SCAN+rVV10 relaxation in our DFT code, 17 runs (109 atoms): 88 to 215 s each on 16 vCPUs (AMD EPYC 9755, Intel Xeon 6975P-C, Intel Xeon Platinum 8375C).", "HSE06 single point in our DFT code (108 atoms): 13 s on one H200.", "HSE06 relaxation in our DFT code, 20 runs (109 atoms): 12 to 46 s each on one H100.", "r²SCAN+rVV10 search for a lower electronic state in our DFT code, 5 runs (109 atoms): 335 to 451 s each on 16 vCPUs (AMD EPYC 9755, Intel Xeon 6975P-C, Intel Xeon Platinum 8488C).", "HSE06 search for a lower electronic state in our DFT code, 6 runs (109 atoms): 27 to 52 s each on one H100.", "screened hybrid single point in our DFT code (108 atoms): 22 s on one H200.", "screened hybrid single point with a search for a lower electronic state in our DFT code, 4 runs (109 atoms): 35 to 85 s each on one H100.", "rev-vdW-DF2 single point in our DFT code (108 atoms): 21 s on 16 vCPUs (AMD EPYC).", "rev-vdW-DF2 relaxation with a search for a lower electronic state in our DFT code, 4 runs (109 atoms): 79 to 237 s each on 16 vCPUs (AMD EPYC 9755, Intel Xeon 6975P-C).", "r²SCAN+rVV10 spin–orbit single point in our DFT code (108 atoms): 10 s on one H200.", "r²SCAN+rVV10 spin–orbit single point with a search for a lower electronic state in our DFT code, 4 runs (109 atoms): 16 to 32 s each on one H100."]}